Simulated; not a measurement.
{"formula": "PbSnTe2", "space_group": "R3m", "property": "point defect", "of": {"defect": "Tl on Pb's site"}, "method": {"name": "r²SCAN+rVV10 supercell at one k-point, searched from several starting structures in PBEsol, corrected for its size, and set against HSE06's band edges", "program": "VASP 6.6.1, with our DFT code for the band edges and the permittivity, and pydefect 0.10.1 for the correction", "known_error": "Twenty-four acceptors' levels were 0.26 eV from measured ones on average, and mostly too deep; formation energies were 0.5 eV off for Schottky and Frenkel pairs, nearly all in halides, and a like calculation of neutral oxygen vacancies was 0.8 eV off."}, "notes": ["Charges from +1 to −1 were calculated, in a supercell of 48 atoms whose images lie 12.2 Å apart. There, at one mean-value k-point, away from Γ, VASP relaxed eight defect structures with PBEsol, and then, with r²SCAN+rVV10, the best at each charge that the defect held. A relaxation stops, often at its first step in the second functional, once it is predicted to gain under 4 meV more in the first or 8 meV in the second, and that gain is counted. One that runs out of steps may have up to 50 meV left. The size correction (after Kumagai and Oba) uses a static permittivity of 37 to 45 by axis.", "Spin–orbit coupling is left out, and could move a level in the 6p shell of Tl by half an eV or more, though hardly one in its 6s shell.", "Only the nearest neighbours are listed, so longer bonds may be left out.", "The remaining notes are on the crystal's structure and ground state.", "Without spin–orbit coupling, the gap in r²SCAN+rVV10 of a compound of Pb, Bi or Po can be far wider than the real one, as it is in PbTe and Bi₂Te₃.", "With spin–orbit coupling a gap in r²SCAN+rVV10 is usually too narrow, so it needn't be nearer the real one than the gap without."], "caution": "Some of these results are doubtful; see the notes after them.", "values": {"host_band_gap_eV": 0.53, "stable_charges": [0, -1], "further_charges_may_be_stable": true, "transition_levels": [{"charges": "0/-1", "above_valence_band_eV": null, "below_conduction_band_eV": null}], "formation_energy_with_fermi_level_at_valence_band_top_eV": {"0": null, "-1": -0.04}, "formation_energy_with_fermi_level_in_mid_gap_eV": -0.31, "growth_for_these_energies": {"favours_the_defect": "most", "chemical_potentials_from_elements_at_0_K_eV": {"Tl": -0.37, "Pb": -0.63}, "in_equilibrium_with": ["the phases into which the crystal would decompose, in its place", "solid PbTe from the Materials Project", "solid SnTe from the Materials Project", "solid TlSn₄Te₅ from OQMD"]}}, "structure": {"cell": {"a": 4.42, "c": 24.235}, "sites": [["Pb", "3a", 0, 0, 0], ["Sn", "3a", 0, 0, 0.172], ["Te", "3a", 0, 0, 0.5937], ["Te", "3a", 0, 0, 0.7713]], "relaxed_in": "r²SCAN+rVV10", "starting_structure": "a calculated one from the Alexandria database"}, "ground_state": {"method": "r²SCAN+rVV10", "program": "our DFT code", "energy_above_hull_meV_per_atom": 58, "magnetic_order": "none"}, "notes_on_the_results": {"notes": ["Aligned by the mean electrostatic potential, HSE06's valence-band top lies 0.09 eV below r²SCAN+rVV10's, and its conduction-band bottom 0.10 eV above r²SCAN+rVV10's, whose gap is 0.34 eV with the supercell's settings. Spin–orbit coupling is left out, and may narrow that gap by up to about 1 eV. Unless it is said below, a deep level stays put while those edges move, so its depth changes by that edge's shift.", "The level (0/−1) isn't settled: at a charge of 0, not every starting structure settled in the search for a distortion that traps its hole. It isn't known whether the defect can turn positive.", "At a charge of −1, it has 6 Te at 3.25 to 3.59 Å, where Pb had 6 Te at 3.10 to 3.60 Å.", "These energies put the crystal 58 meV per atom above its competing phases of other formulas, so it is taken as level with them, which narrows the chemical potentials' range or fixes them.", "These further numbers aren't settled. With a calculated band mass of 0.59 free-electron masses, a hydrogen-like model would bind the hole at a charge of 0 by under 0.01 eV.", "These numbers aren't settled, and are only for information. With the Fermi level at the valence-band top, the formation energy came out at −0.05 eV or less at a charge of 0. A bound isn't a run's energy, but that of the next charge with a weakly bound carrier added.", "No growth is in equilibrium with so unstable a crystal. Its own atoms' chemical potentials are on average 0.06 eV higher than those that are used, and one element's may be many times that, which would shift the formation energies, but not the levels. When neutral it costs about nothing, so it mixes freely with the host.", "The remaining notes are on the crystal's structure and ground state.", "Another structure of this formula, one from the Materials Project in space group R-3m, lies 53 meV per atom below the crystal."]}, "run_times": {"this_property": ["Our DFT code, r²SCAN single point, 2 runs (4 atoms): 5 s (75 k-points) and 8 s (338 k-points) on 4 vCPUs (AMD EPYC).", "Our DFT code, r²SCAN single point with band energies, 5 runs (4 atoms, 196 k-points): from 5 s (bands at 4 k-points) to 13 s (bands at 99 k-points) on 4 vCPUs (AMD EPYC), summing to 41 s.", "Our DFT code, HSE06 single point with band energies (4 atoms, 108 k-points, bands at 9 k-points): 86 s on 16 vCPUs (AMD EPYC).", "Our DFT code, r²SCAN DFPT Γ-point phonons, permittivity and Born charges with their ground state (4 atoms, 196 k-points, 784-point k-mesh for the density and further k-points of its own for the field's response): 44 s on 16 vCPUs (AMD EPYC).", "pydefect, finite-size charge corrections, 7 runs: 2 to 4 s each on 4 vCPUs, summing to 20 s.", "Its runs, timed or not, include those on the perfect crystal, and any on an element, but not those behind its hull of competing phases."]}}